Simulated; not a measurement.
{"material": "amorphous SiO₂/largely crystalline HfO₂ with an oxide layer of 50% Ga and 50% Mo", "family": "dipole layers between amorphous silica and largely crystalline hafnia", "design": {"dopant": "Ga", "codopant": "Mo", "share": 50}, "added_cations_1e14_per_cm2": {"Ga": 3.63, "Mo": 3.63}, "method": "Learned potentials made this structure. NEP89 quenched the two films, and PET-MAD relaxed them, and then, with every mass set to 25 u, melted the middle of the stack at 5000 K, held it at 3200 K for 4.5 ps, cooled it to 1400 K in 9 ps and then to 100 K, and relaxed it. r²SCAN at 500 eV (PAW, Γ point, dipole correction) then relaxed it for up to 12 steps, towards 0.12 eV/Å. Atoms tagged 0 stayed where the potentials put them, and those tagged 2 moved as one body. The undoped stacks' and crystalline oxides' values were calculated beforehand in the DFT code, with the same PAW files. A threshold shift is the vacuum step of a blank, which is the same stack with a layer of HfO₂, less this stack's.", "check_against_measurements": "This method missed its check: for six elements, differences between mean shifts were 0.32 V off, where 0.25 was allowed and predicting no change gives 0.44. That supports a large change's direction, and not its size. The other quantities are unchecked. No measured shift was compared for Ga. No measured shift was compared for Mo.", "limits": "There is no silicon channel, gate metal or fixed charge, and the layer was put at the interface by hand. The potentials have no explicit long-range electrostatics. PET-MAD's energies favour large dipoles more than r²SCAN's do, so it probably exaggerates differences between layers. The slab's free faces can set its gap. The melt's height is fixed by an assumed volume for each oxide, which the added thickness mostly repeats.", "note": "This is one small glass. Its step scatters from glass to glass by 0.6 to 1.2 V, depending on the layer, so only the mean of many is a prediction. A state's shares are as the DFT code divides it among the atoms, and another division would give other shares.", "zero_of_the_shifts": "The blank only adds HfO₂ to HfO₂, which should shift nothing, yet its vacuum step lies 0.26 ± 0.05 V from that of the stack with no layer, for an unknown cause. So the zero of these shifts is unsure by about that much, and those from the blank were mostly more negative than the measured ones.", "threshold_shift_of_all_cells_V": {"mean": -0.004, "standard_error": 0.075, "cells": 128, "mean_from_the_stack_with_no_layer": 0.261}, "r2SCAN": {"vacuum_step_hafnia_less_silica_eV": -1.82, "slab_gap_eV": 2.442, "highest_filled_state_shares": {"Si": 0.03, "O": 0.94, "Hf": 0.0, "Ga": 0.02, "Mo": 0.0}, "lowest_empty_state_shares": {"Si": 0.0, "O": 0.39, "Hf": 0.03, "Ga": 0.02, "Mo": 0.56}, "threshold_shift_V": 0.204, "largest_force_left_eV_per_angstrom": 0.151, "dopants": {"Ga": {"effective_coordination_number": 3.91, "oxygen_bond_angstrom": 1.844, "share_of_its_oxygens_on_Si": 0.13, "share_of_its_oxygens_on_Hf": 0.73}, "Mo": {"effective_coordination_number": 3.86, "oxygen_bond_angstrom": 1.781, "share_of_its_oxygens_on_Si": 0.12, "share_of_its_oxygens_on_Hf": 0.5}}, "Si_O_Si_bridges": 46, "oxygens_on_one_Si": 4, "O_O_bonds": 0}, "structure_from_the_learned_potentials": {"cell_angstrom": [10.5, 10.5, 30.0], "elements": "Si O Si O O O O O O Si O O O O Si Si O Si O Si O O O O Si O Si Si O O Si O O Si Si Si O O O Si O Si O O O Si Si Si Si O O O O O O O O O O O Si Si O O Si O O Si O O O O Hf O O O O O O O O O O O Hf Hf Hf O Hf O O O O O Hf Hf O O Hf O Hf O O O Hf O O O O Hf Hf O O Hf O O O O Hf Hf O O Hf Hf O O Hf O O Hf O O O Hf Hf O O O Hf O Hf O Hf O O Ga Ga O O Mo O O O O O Mo O Ga O O O O O O O Mo Ga Mo O O", "tags": "11101010110010101110000110000110000010011010110111100110111000100001110011112122211211121222111221212222121122212221211121121112211112211221222211111111111111111111111111", "positions_angstrom": [[6.18, 9.738, 10.97], [10.395, 0.702, 10.535], [2.545, 9.042, 11.817], [9.895, 1.526, 6.402], [6.25, 2.591, 12.428], [2.95, 8.216, 5.68], [3.708, 8.778, 12.935], [3.954, 6.67, 9.104], [8.557, 1.583, 12.003], [9.63, 0.354, 11.979], [7.539, 0.433, 5.633], [5.524, 9.154, 5.605], [1.466, 7.807, 11.919], [8.316, 4.594, 8.045], [7.958, 8.595, 12.94], [4.426, 3.384, 8.928], [3.731, 1.938, 12.67], [7.252, 4.437, 9.24], [1.836, 2.297, 10.8], [0.412, 2.685, 6.945], [1.203, 8.597, 7.591], [1.874, 0.763, 8.569], [1.94, 2.366, 6.528], [7.529, 5.691, 10.276], [8.414, 5.797, 11.65], [10.326, 4.081, 6.38], [7.068, 9.426, 6.075], [8.041, 10.284, 8.674], [0.317, 2.795, 8.574], [5.574, 8.49, 10.156], [2.178, 1.678, 12.293], [9.375, 7.399, 7.625], [2.1, 6.208, 7.174], [9.219, 7.242, 6.008], [4.06, 9.236, 6.334], [2.875, 1.327, 7.379], [1.362, 2.463, 13.432], [3.12, 4.274, 8.599], [8.546, 5.795, 5.683], [7.696, 2.896, 11.769], [6.563, 9.272, 12.457], [1.636, 7.568, 6.401], [7.914, 6.998, 12.601], [5.764, 4.244, 8.574], [7.576, 3.15, 10.179], [4.958, 1.999, 11.656], [8.265, 1.59, 6.51], [4.204, 8.25, 9.348], [0.652, 6.949, 10.802], [4.578, 3.012, 10.47], [7.52, 10.19, 10.166], [0.289, 7.352, 5.475], [3.415, 0.221, 6.335], [10.006, 5.991, 11.426], [3.06, 8.934, 10.274], [9.588, 9.929, 8.339], [7.38, 3.435, 16.684], [5.212, 0.522, 11.028], [9.084, 9.307, 12.009], [7.849, 1.303, 8.089], [10.303, 8.498, 8.388], [2.657, 5.803, 8.649], [1.548, 6.03, 9.813], [7.112, 9.356, 7.707], [8.732, 4.411, 6.501], [4.313, 8.902, 7.886], [8.168, 8.371, 5.474], [0.925, 1.63, 9.623], [2.026, 0.041, 12.114], [10.424, 8.071, 9.908], [4.19, 2.051, 8.025], [7.878, 3.098, 6.009], [2.709, 1.426, 20.329], [5.944, 5.861, 18.594], [0.697, 5.634, 20.89], [2.513, 5.323, 18.78], [0.754, 4.226, 24.526], [8.946, 8.577, 17.01], [4.256, 4.226, 24.526], [0.756, 9.475, 24.526], [9.508, 1.817, 22.516], [4.633, 3.739, 17.288], [2.167, 2.45, 18.665], [7.756, 9.474, 24.525], [6.06, 9.826, 19.769], [2.34, 6.764, 20.323], [5.987, 6.788, 20.336], [4.257, 9.475, 24.526], [5.527, 5.36, 16.75], [6.007, 9.792, 22.706], [6.004, 1.819, 22.516], [9.507, 9.792, 22.705], [9.056, 1.757, 18.271], [4.2, 3.061, 20.244], [9.57, 8.333, 20.513], [2.505, 8.324, 24.097], [4.253, 7.034, 24.464], [7.938, 3.185, 20.361], [9.507, 3.075, 24.098], [7.723, 5.732, 20.937], [4.256, 5.66, 22.996], [7.758, 4.225, 24.526], [7.758, 7.033, 24.466], [4.258, 1.785, 24.473], [9.399, 4.858, 20.101], [2.506, 4.544, 22.708], [4.8, 8.404, 20.072], [0.018, 3.146, 19.9], [9.507, 4.539, 22.704], [6.006, 3.074, 24.099], [9.507, 8.324, 24.097], [6.273, 9.197, 17.757], [0.756, 7.033, 24.47], [4.258, 0.413, 23.0], [2.5, 7.07, 22.512], [4.19, 5.939, 20.919], [0.757, 1.784, 24.472], [0.081, 1.617, 16.294], [9.446, 6.578, 17.195], [9.619, 10.444, 17.339], [2.508, 1.822, 22.518], [6.138, 1.357, 18.779], [9.422, 1.516, 20.329], [2.506, 3.076, 24.101], [2.078, 7.48, 14.679], [0.837, 0.778, 20.877], [0.43, 3.096, 17.732], [6.008, 4.542, 22.708], [6.007, 7.068, 22.514], [6.119, 2.37, 20.544], [6.389, 4.805, 14.734], [9.145, 5.329, 15.424], [0.978, 9.732, 17.156], [7.758, 0.41, 22.999], [0.756, 5.662, 22.996], [7.393, 8.447, 20.356], [9.403, 6.858, 19.223], [7.756, 1.783, 24.468], [0.758, 0.412, 22.999], [3.134, 0.037, 18.848], [7.758, 5.659, 22.997], [9.51, 7.067, 22.514], [6.006, 8.325, 24.096], [2.507, 9.796, 22.709], [5.603, 8.378, 15.22], [3.51, 3.794, 18.687], [7.318, 1.74, 17.452], [8.211, 4.34, 12.443], [1.472, 4.171, 16.54], [7.968, 4.088, 15.075], [2.748, 7.76, 18.497], [7.258, 6.859, 16.532], [9.566, 4.655, 18.066], [4.198, 6.201, 13.622], [7.515, 0.646, 20.887], [7.045, 8.66, 16.193], [9.512, 10.045, 19.368], [0.054, 1.802, 14.464], [7.78, 0.287, 16.404], [3.878, 6.359, 16.285], [4.563, 0.596, 20.879], [10.243, 0.354, 13.467], [3.564, 9.301, 16.236], [8.081, 8.813, 14.539], [0.769, 6.899, 16.888], [2.619, 9.309, 17.669], [2.203, 5.802, 16.942], [3.743, 7.608, 14.427], [8.797, 2.676, 14.403], [1.008, 8.293, 20.53]]}, "structure_after_r2SCAN": {"cell_angstrom": [10.5, 10.5, 30.0], "elements": "Si O Si O O O O O O Si O O O O Si Si O Si O Si O O O O Si O Si Si O O Si O O Si Si Si O O O Si O Si O O O Si Si Si Si O O O O O O O O O O O Si Si O O Si O O Si O O O O Hf O O O O O O O O O O O Hf Hf Hf O Hf O O O O O Hf Hf O O Hf O Hf O O O Hf O O O O Hf Hf O O Hf O O O O Hf Hf O O Hf Hf O O Hf O O Hf O O O Hf Hf O O O Hf O Hf O Hf O O Ga Ga O O Mo O O O O O Mo O Ga O O O O O O O Mo Ga Mo O O", "tags": "11101010110010101110000110000110000010011010110111100110111000100001110011112122211211121222111221212222121122212221211121121112211112211221222211111111111111111111111111", "positions_angstrom": [[6.186, 9.725, 10.966], [10.449, 0.678, 10.504], [2.543, 9.024, 11.803], [9.895, 1.526, 6.402], [6.305, 2.528, 12.405], [2.95, 8.216, 5.68], [3.669, 8.696, 12.934], [3.954, 6.67, 9.104], [8.626, 1.547, 11.968], [9.676, 0.298, 11.919], [7.539, 0.433, 5.633], [5.524, 9.154, 5.605], [1.429, 7.824, 11.909], [8.316, 4.594, 8.045], [8.01, 8.554, 12.866], [4.426, 3.384, 8.928], [3.766, 1.964, 12.668], [7.254, 4.415, 9.232], [1.885, 2.305, 10.754], [0.412, 2.685, 6.945], [1.203, 8.597, 7.591], [1.874, 0.763, 8.569], [1.94, 2.366, 6.528], [7.528, 5.644, 10.294], [8.437, 5.747, 11.641], [10.326, 4.081, 6.38], [7.068, 9.426, 6.075], [8.041, 10.284, 8.674], [0.317, 2.795, 8.574], [5.582, 8.478, 10.153], [2.23, 1.684, 12.237], [9.375, 7.399, 7.625], [2.1, 6.208, 7.174], [9.219, 7.242, 6.008], [4.06, 9.236, 6.334], [2.875, 1.327, 7.379], [1.364, 2.458, 13.337], [3.12, 4.274, 8.599], [8.546, 5.795, 5.683], [7.741, 2.838, 11.733], [6.602, 9.245, 12.443], [1.636, 7.568, 6.401], [7.94, 6.953, 12.574], [5.764, 4.244, 8.574], [7.603, 3.121, 10.157], [4.986, 1.983, 11.645], [8.265, 1.59, 6.51], [4.212, 8.243, 9.342], [0.648, 6.931, 10.795], [4.615, 3.002, 10.466], [7.51, 10.212, 10.162], [0.289, 7.352, 5.475], [3.415, 0.221, 6.335], [10.025, 5.938, 11.412], [3.062, 8.911, 10.265], [9.588, 9.929, 8.339], [7.596, 3.41, 16.554], [5.196, 0.491, 11.042], [9.106, 9.264, 11.906], [7.849, 1.303, 8.089], [10.303, 8.498, 8.388], [2.657, 5.803, 8.649], [1.561, 6.02, 9.822], [7.112, 9.356, 7.707], [8.732, 4.411, 6.501], [4.313, 8.902, 7.886], [8.168, 8.371, 5.474], [0.945, 1.638, 9.606], [2.102, 0.049, 12.076], [10.412, 8.039, 9.896], [4.19, 2.051, 8.025], [7.878, 3.098, 6.009], [2.974, 1.245, 20.103], [6.196, 5.727, 18.454], [0.943, 5.491, 20.714], [2.724, 5.204, 18.583], [0.998, 4.083, 24.35], [9.187, 8.466, 16.859], [4.5, 4.084, 24.35], [1.0, 9.332, 24.351], [9.752, 1.674, 22.341], [4.861, 3.615, 17.156], [2.391, 2.315, 18.499], [8.0, 9.331, 24.35], [6.277, 9.706, 19.622], [2.583, 6.625, 20.15], [6.23, 6.675, 20.179], [4.501, 9.332, 24.35], [5.782, 5.215, 16.617], [6.251, 9.649, 22.531], [6.248, 1.676, 22.341], [9.751, 9.649, 22.53], [9.247, 1.661, 18.121], [4.42, 2.9, 20.08], [9.796, 8.199, 20.35], [2.749, 8.182, 23.921], [4.497, 6.892, 24.288], [8.176, 3.082, 20.214], [9.751, 2.932, 23.923], [7.978, 5.626, 20.769], [4.5, 5.517, 22.82], [8.002, 4.082, 24.351], [8.002, 6.89, 24.291], [4.502, 1.642, 24.298], [9.637, 4.741, 19.913], [2.75, 4.401, 22.532], [5.031, 8.279, 19.966], [0.241, 3.026, 19.717], [9.751, 4.396, 22.528], [6.25, 2.932, 23.924], [9.751, 8.181, 23.922], [6.474, 9.059, 17.666], [1.0, 6.89, 24.295], [4.502, 0.27, 22.825], [2.744, 6.928, 22.337], [4.432, 5.789, 20.744], [1.001, 1.641, 24.296], [0.301, 1.446, 16.178], [9.698, 6.486, 17.008], [9.797, 10.326, 17.216], [2.752, 1.679, 22.343], [6.377, 1.261, 18.626], [9.655, 1.394, 20.168], [2.75, 2.934, 23.925], [2.384, 6.678, 14.278], [1.096, 0.645, 20.684], [0.655, 2.969, 17.569], [6.252, 4.399, 22.533], [6.251, 6.925, 22.339], [6.369, 2.259, 20.381], [6.556, 4.715, 14.63], [9.382, 5.227, 15.24], [1.193, 9.646, 17.274], [8.002, 0.267, 22.823], [1.0, 5.519, 22.821], [7.627, 8.33, 20.214], [9.645, 6.743, 19.04], [8.0, 1.64, 24.293], [1.002, 0.269, 22.824], [3.574, -0.054, 18.513], [8.002, 5.516, 22.821], [9.754, 6.924, 22.339], [6.25, 8.182, 23.921], [2.751, 9.653, 22.534], [5.778, 8.29, 15.151], [3.728, 3.673, 18.542], [7.521, 1.68, 17.28], [8.268, 4.272, 12.453], [1.678, 4.024, 16.35], [8.162, 4.027, 14.895], [3.025, 7.669, 18.362], [7.488, 6.75, 16.394], [9.821, 4.556, 17.881], [4.864, 6.283, 13.376], [7.741, 0.539, 20.722], [7.226, 8.555, 16.075], [9.702, 9.937, 19.241], [0.144, 1.688, 14.375], [7.957, 0.181, 16.288], [4.123, 6.207, 16.116], [4.798, 0.448, 20.715], [10.326, 0.239, 13.387], [3.516, 8.986, 15.872], [8.246, 8.767, 14.445], [1.033, 6.814, 16.691], [2.87, 9.168, 17.473], [2.421, 5.651, 16.708], [3.929, 7.37, 14.254], [8.904, 2.515, 14.358], [1.236, 8.145, 20.371]]}, "run_times": ["melt and quench of 2 cells with the learned potential PET-MAD, 64 runs (170 atoms): 2,516 to 6,238 s each on 4 vCPUs (AMD EPYC, Intel Xeon).", "r²SCAN relaxation, 128 runs (170 atoms): 104 to 777 s each on 16 vCPUs (AMD EPYC, Intel Xeon).", "HSE06 single point, 4 runs (170 atoms): 717 to 987 s each on 16 vCPUs (AMD EPYC, Intel Xeon)."]}